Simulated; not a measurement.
{"formula": "Sr3Nb5O15", "space_group": "P4/mbm", "property": "plasma frequency and Fermi velocity", "method": {"name": "r²SCAN", "program": "The DFT code and BoltzTraP2 26.3.1", "known_error": "In our tests on 28 metals, its plasma frequencies missed the measured ones by 13% in the median and were mostly too high, most of all in the magnets Fe and FeSn, at 1.7 and 2.6 times the measured."}, "notes": ["BoltzTraP2 interpolated the bands from 651 irreducible k-points. The sums over the Fermi surface are at 300 K, without spin–orbit coupling. The plasma frequency is Drude's, unscreened. All electrons are taken to have one mean free path λ, which isn't calculated. Correlations that make electrons heavier are left out."], "caution": "The crystal's structure or ground state is in some doubt; see the notes after the results.", "structure": {"cell": {"a": 12.461, "c": 3.948}, "sites": [["Sr", "2a", 0, 0, 0], ["Sr", "4g", 0.1636, 0.6636, 0], ["Nb", "2c", 0, 0.5, 0.5], ["Nb", "8j", 0.0817, 0.21, 0.5], ["O", "2d", 0, 0.5, 0], ["O", "4h", 0.2676, 0.7676, 0.5], ["O", "8i", 0.0836, 0.2059, 0], ["O", "8j", 0.0085, 0.6591, 0.5], ["O", "8j", 0.0622, 0.8643, 0.5]], "relaxed_in": "r²SCAN", "starting_structure": "a calculated one from the Materials Project"}, "values": {"plasma_frequency_eV": 2.22, "rms_fermi_velocity_1e5_m_per_s": 4.6, "resistivity_times_mean_free_path_1e-16_ohm_m2": 48.1, "lowest_plasma_frequency_eV": 1.28, "highest_plasma_frequency_eV": 3.39, "resistivity_times_mean_free_path_along_best_axis_1e-16_ohm_m2": 21.7, "resistivity_times_mean_free_path_along_worst_axis_1e-16_ohm_m2": 122}, "ground_state": {"method": "r²SCAN", "program": "dft", "energy_above_hull_meV_per_atom": 31, "magnetic_order": "none"}, "notes_on_the_results": {"notes": ["The plasma frequency is 1.28 eV in the ab plane and 3.39 along c, with a root mean square of 2.22. On their own k-mesh, these sums have 0.12 states per eV and atom at the Fermi level.", "The resistivity times λ is 122 × 10⁻¹⁶ Ω m² in the ab plane and 21.7 along c, with a harmonic mean of 48.1.", "The remaining notes are on the crystal's structure and ground state.", "The crystal's relaxation began in space group P4bm with 46 atoms in the primitive cell, and ended within 0.03 Å of the higher symmetry of space group P4/mbm.", "The ground state's Fermi level lies about 0.5 eV above a gap of about 2.4 eV, with 2 electrons between them for every 46 atoms. A functional without exact exchange, or a high symmetry, can spread out a carrier that the real crystal traps."]}, "run_times": {"this_property": ["r²SCAN single point with band energies, 2 runs (46 atoms, 80 k-points): 51 s (bands at 24 k-points) and 81 s (bands at 54 k-points) on 4 vCPUs (AMD EPYC 9R45).", "r²SCAN single point with band energies, 3 runs (46 atoms, 80 k-points): from 5 s (bands at 270 k-points) to 6 s (bands at 320 k-points) on one H100 GPU, summing to 16 s.", "r²SCAN single point with band energies, 4 runs (46 atoms, 80 k-points): from 57 s (bands at 112 k-points) to 2.8 min (bands at 651 k-points) on 16 vCPUs (AMD EPYC), summing to 7.2 min.", "BoltzTraP2, band interpolation and Boltzmann transport, 5 runs (46 atoms): from 2 s (9 bands, 24 irreducible k-points) to 4 s (10 bands, 651 irreducible k-points) on 4 vCPUs (Intel Xeon), summing to 13 s.", "Together these used 2.1 vCPU-hours and 16 s of an H100."]}}